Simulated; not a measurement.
{"formula": "NbCoPt2", "space_group": "P4/mmm", "property": "optical response and colour of a metal", "method": {"name": "r²SCAN", "program": "dft", "known_error": "In our tests on 21 metals, its reflectance near 633 nm missed the measured one by 4 percentage points in the median, but by 19 to 28 in copper, TiN and AuAl₂, and in an earlier test by 38 in VN."}, "notes": ["The spectrum is that of independent particles, without local fields or spin–orbit coupling. The free electrons' damping isn't calculated, but taken as 0.1 eV. The transitions between bands are smeared by 0.1 eV, and their lifetimes, which would smooth peaks and dips, are left out.", "A reflectance is a flat surface's at normal incidence, and the colour is that of its mirror reflection in daylight. They and ε are means over polarisations. The film is free-standing and has that mean ε, and the sunlight is AM1.5G. The sphere is far smaller than the wavelength, and a value for a range is a mean over photon energy.", "These are the figures of the magnetic order that is given, and can change much with that order. The plasma energy and colour can be far off if the moments are false.", "The lowest plasmon is taken as the first energy at which ε₁ rises through zero with an ε₂ under 2, or under 5 if that zero is sharp. The strongest peak of energy loss can lie far higher. Over 8 eV ε₁ often grazes zero, so the plasmon can be many eV wide, and another zero could have counted. Its energy hasn't been tested against measurement.", "The remaining notes are on the crystal's structure and ground state.", "r²SCAN puts the magnetic metals Cr, Fe and Co too low in energy beside many of their compounds, so one that has been made can seem unstable, most of all where that element is among its competing phases.", "r²SCAN can give a metal moments that are too large, or that the real one lacks, and can choose the wrong order."], "structure": {"cell": {"a": 3.857, "c": 3.935}, "sites": [["Nb", "1a", 0, 0, 0], ["Co", "1c", 0.5, 0.5, 0], ["Pt", "2e", 0, 0.5, 0.5]], "relaxed_in": "r²SCAN", "starting_structure": "a calculated one from the Alexandria database"}, "values": {"unscreened_plasma_energy_of_free_electrons_eV": 3.89, "polarisation_of_plasmon_and_onset": "none, as they are those of the mean ε", "lowest_plasmon_eV": 21.82, "interband_onset_eV": null, "reflectance_percent": {"450 nm": 60, "550 nm": 60, "633 nm": 59, "650 nm": 59}, "permittivity_at_633_nm": {"ε1": 9.0, "ε2": 34}, "interband_ε2": {"0.5 eV": 45, "0.75 eV": 48, "1 eV": 32, "1.25 eV": 37, "1.5 eV": 44, "2 eV": 34, "3 eV": 28, "5 eV": 9.8}, "colour_CIELAB": {"L*": 82, "a*": 0, "b*": -1, "C*": 1}, "sunlight_absorbed_by_an_opaque_piece_percent": 39, "daylight_through_a_10_nm_film_percent": 12, "width_of_hyperbolic_range_eV": 0.0, "absorption_of_a_small_sphere_in_water_um2_per_um3": {"400 to 700 nm": 8.2, "700 to 1350 nm": 3.1}, "mean_interband_ε2_from_800_to_2500_nm": 41}, "ground_state": {"method": "r²SCAN", "program": "dft", "energy_above_hull_meV_per_atom": 111, "magnetic_order": "antiferromagnetic"}, "notes_on_the_results": {"notes": ["The mean ε₁ first rises through zero at 0.51 eV, but with an ε₂ of 57 that is too damped to count as a plasmon. The lowest zero that is sharp, or has little loss, is the plasmon at 21.82 eV.", "Up to 8 eV, the mean ε₂ of the transitions between bands has local peaks of 52 at 0.6 eV and 45 at 1.4 eV. It is already over 1 at 0.3 eV, the lowest energy that is looked at, so no onset is given. A clear window, in which it stays under 1 just above the plasmon, is looked for only where the plasmon lies under 5 eV.", "At 633 nm, depending on the polarisation, it reflects 58% across c and 61% along c, a contrast of 4 points by the unrounded values.", "The absorption of a small sphere of it in water has no strong, clear peak between 0.5 and 5 eV, but rises to 54 μm² per μm³ by 5 eV. The sphere's plasmon needs ε₁ near −3.5 and a small ε₂.", "From 2.06 eV to 2.76 eV, ε₁ is negative for one polarisation and positive for another, and that is the widest of several such stretches. But to count as hyperbolic it has to be larger in size than ε₂ in both, and no such range is 0.05 eV wide. Within that stretch it comes nearest at 2.54 eV, where ε is 4.2 + 35i across c and −2.9 + 25i along c."]}, "run_times": {"this_property": ["r²SCAN single point with independent-particle optics (8 atoms, 9×9×9 k-mesh, 145 bands, k·p interpolation between the k-points, spin-polarised): 5.8 min on 4 vCPUs (Intel Xeon)."]}}